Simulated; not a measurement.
{"fragment": "Si3H8", "formula": "Si3H8", "face": "C54-TiSi₂(111)", "about": "Part of a network of reactions for the thermal atomic layer deposition of TiSi2 on itself. The slab was cut from the crystal at rev-vdW-DF2's lattice (a = 4.805, b = 8.267, c = 8.541 Å), and is 6.9 Å thick, with its lowest 42% of atoms held and Si outermost. In rev-vdW-DF2 it had the lowest surface energy of 26 endings of 9 low-index faces that aren't polar, each in its smallest cell, at chemical potentials midway between those of the film's equilibria with its two neighbouring solids. In rev-vdW-DF2's tests of this slab with Cl, CO and an adatom, a finer k-mesh than the energies' moved an energy of adsorption by up to 0.01 eV (1.1%), a wider cell (where the site was the same) by 0.006 eV (0.5%), and more held layers by 0.04 eV (3.5%), where the percentages are of those energies' mean size. The film is taken to be this form of the crystal, though it may grow in another, or be amorphous.", "method": "Plane-wave PAW DFT. rev-vdW-DF2 made the structures and vibrations, from starts that learned potentials proposed, and r²SCAN+rVV10, optB88-vdW and RPBE are single points on those structures. optB88-vdW is close kin to rev-vdW-DF2, so their agreement shows little, and RPBE has no dispersion, so it binds large fragments too weakly. A star marks what is adsorbed. Each fragment is alone in its cell on a clean face, where a film that grows is crowded and rough. Energies are electronic, with no zero-point energy unless they say so. The slab is Ti24Si48, with its lowest 30 atoms held, in a cell of 1.36 nm² by 25 Å, with a dipole correction. Its k-mesh is 2×2 shifted for structures and 3×3 for energies, which are extrapolated from a Gaussian smearing of 0.2 eV. Each energy had a search for lower electronic states. rev-vdW-DF2's also tested for a magnet, and the other methods have spin only where it found one. Free molecules and solids were relaxed in rev-vdW-DF2 too, in cells and meshes of their own, and each method has one cutoff for them and the slab. Atoms count as bonded within 1.22 times the sum of their covalent radii plus 0.1 Å, and hollows of different stacking aren't told apart. Wavenumbers are with the slab held still, so by the reduced mass the stretch of a bond to one of its atoms is too low, by up to about half where that atom is much the lighter.", "search": "The learned potential PET-MAD relaxed 112 starts, which were made by bringing the free molecule down onto the face, and as that could put its centre on the slab, 48 more that were docked. It then tried 64 changes to the lowest. Another learned potential relaxed 144 more starts. DFT relaxed 5 of the proposed structures.", "known_errors": ["Against 9 binding energies of H, O and small molecules on Ru, Rh and Ir, derived from measurements, the mean absolute error was 0.33 eV (29% of the mean size) in rev-vdW-DF2, 0.49 (43%) in r²SCAN+rVV10, 0.33 (29%) in optB88-vdW and 0.29 (25%) in RPBE. In rev-vdW-DF2, all of them were too strong. RPBE's error is mostly that of NH₃ and two alkanes, which it binds too weakly or not at all. In rev-vdW-DF2, 7 differences between them of over 0.2 eV (0.61 on average) were 25% off, and 100% had the right sign. So rev-vdW-DF2 missed our pass mark (0.2 eV and 25%, with differences under 50% off and 85% right in sign). Trends between faces are barely tested. No measured case had a halogen, a precursor or a large ligand, or was on Mo or a compound.", "A random 75 early fragments were searched again, about three times as hard and from another seed. In rev-vdW-DF2 that found a state over 0.1 eV lower (3% of a mean formation energy) in 6 of them, by at most 0.8 eV. The larger ones among them had had about 50 to 65 starts on PET-MAD, where later ones have 112."], "first_starts_that_became_something_else_on_PET-MAD": {"SiH3SiHSiH3* + H*": 16, "SiH3SiH2SiH2* + H*": 4}, "adsorption_energy_eV": {"reaction": "Si3H8(g) → Si3H8*", "rev-vdW-DF2": -0.8, "r²SCAN+rVV10": -0.82, "optB88-vdW": -0.7, "RPBE": 0.42, "range": "1.24 eV, 181% of their mean size (0.12 eV without RPBE)", "signs": "differ, but only by RPBE's"}, "formation_energy_eV": {"reaction": "3 SiH4(g) → Si3H8* + 2 H2(g)", "rev-vdW-DF2": -0.64, "r²SCAN+rVV10": -0.64, "optB88-vdW": -0.51, "RPBE": 0.63, "range": "1.27 eV, 210% of their mean size (0.13 eV without RPBE)", "signs": "differ, but only by RPBE's"}, "desorption": {"about": "Whole, by detailed balance with an ideal gas, assuming that every collision sticks with no barrier, on 15 sites a nm². It may react sooner. The adsorbate's atoms vibrate harmonically on a rigid slab, with imaginary modes and those under 50 cm⁻¹ raised to that, which understates the entropy of what is loosely bound.", "°C": [200, 300, 400], "rev-vdW-DF2_zero_point_change_on_adsorbing_eV": -0.03, "free_energy_of_adsorption_at_10_Pa_eV": {"rev-vdW-DF2": [0.54, 0.83, 1.11], "r²SCAN+rVV10": [0.52, 0.8, 1.09], "optB88-vdW": [0.64, 0.92, 1.2]}, "log10_rate_constant_per_s": {"rev-vdW-DF2": [9.7, 11.1, 12.1], "r²SCAN+rVV10": [9.5, 11.0, 12.0], "optB88-vdW": [10.7, 12.0, 12.9], "range": [1.2, 1.0, 0.9]}, "unbound_at_this_structure_or_too_weakly_bound_for_a_rate_in": ["RPBE"]}, "in_rev-vdW-DF2": {"bonded": "Si to 1 Si and 1 Ti; H to 1 Si and 1 Ti; H to 1 Ti", "bonds_to_the_slab_Å": {"Si1–Ti(s)": [2.73], "Si1–Si(s)": [2.88], "H2–Si(s)": [1.77], "H2–Ti(s)": [1.85], "H10–Ti(s)": [1.97]}, "own_bonds_Å": {"Si1–H2": 1.88, "Si1–H3": 1.51, "Si1–H4": 1.51, "Si1–Si5": 2.36, "Si5–H6": 1.5, "Si5–H7": 1.5, "Si5–Si8": 2.36, "Si8–H9": 1.49, "Si8–H10": 1.54, "Si8–H11": 1.5}, "bader_charge_e": -0.58, "bader_charges_e": {"Si1": 1.35, "Si5": 1.31, "Si8": 1.75}, "work_function_eV": {"clean": 4.68, "with_it": 4.6}, "d_band_centre_of_the_bonded_atoms_when_clean_eV": 1.13, "largest_move_of_a_slab_atom_Å": 0.14, "wavenumbers_cm-1": "56 72 81 98 122 146 193 326 357 367 405 430 443 505 551 593 618 666 683 743 797 859 875 893 936 1361 1914 2015 2054 2096 2107 2113 2154", "poses_and_their_eV_above_it_on_the_structures_mesh": [["Si to 1 Si and 1 Ti; H to 1 Si and 1 Ti; H to 1 Ti", 0.0], ["Si to 2 Si and 1 Ti; H to 1 Ti (×2); Si to 1 Si and 1 Ti", 0.04], ["Si to 1 Ti; H to 1 Ti (×3); Si to 2 Si and 2 Ti", 0.35]], "structure_Å": "Si1 0.00 0.00 1.81; H2 1.20 -0.60 0.49; H3 1.16 0.72 2.47; H4 -0.03 -1.35 2.50; Si5 -1.85 1.17 2.68; H6 -1.83 1.09 4.18; H7 -3.16 0.61 2.21; Si8 -1.92 3.48 2.22; H9 -0.59 4.14 2.04; H10 -2.91 3.76 1.07; H11 -2.65 4.22 3.30; Ti(s) 0.20 0.07 -0.91; Si(s) -1.51 -1.60 -0.04; Si(s) 2.14 -1.46 -0.74; Ti(s) -2.88 3.91 -0.89"}, "doubts": ["Some of these results are doubtful; see the notes after them."], "notes_on_the_results": {"doubts": ["In DFT 2 of its 5 starts didn't stay whole, and the lowest of those became SiH3SiHSiH3* + H*, so this minimum may be a high and short-lived one, whose energy is no guide to how strongly the face binds it."]}, "run_times": ["a search for a fragment's poses with the learned potential PET-MAD (83 atoms): 1,193 s on 16 vCPUs (AMD EPYC).", "relaxations with a learned potential, and not DFT (83 atoms): 16 s on one shared H100.", "rev-vdW-DF2 relaxation of a slab, 6 runs (72 to 83 atoms): 25 to 247 s each on 16 vCPUs (AMD EPYC).", "rev-vdW-DF2 single point on a slab, with a search for lower electronic states, 4 runs (72 to 83 atoms): 14 to 300 s each on 16 vCPUs (AMD EPYC).", "r²SCAN+rVV10 single point on a slab, with a search for lower electronic states, 2 runs (72 to 83 atoms): 85 to 163 s each on 16 vCPUs (AMD EPYC).", "optB88-vdW single point on a slab, with a search for lower electronic states, 2 runs (72 to 83 atoms): 27 to 49 s each on 16 vCPUs (AMD EPYC).", "RPBE single point on a slab, with a search for lower electronic states, 2 runs (72 to 83 atoms): 19 to 38 s each on 16 vCPUs (AMD EPYC).", "rev-vdW-DF2 force constants of an adsorbate by finite differences in the DFT code, 2 runs (83 atoms): 425 to 432 s each on 16 vCPUs (AMD EPYC)."]}